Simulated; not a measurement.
{"formula": "Zr5Ge3", "space_group": "P6_3/mcm", "property": "relaxed structure and ground state", "method": {"name": "PBE0", "program": "dft", "in_general": "The crystal is relaxed with density functional theory in a plane-wave PAW code, using PBE0, a hybrid functional with a quarter of exact exchange, with spin. DFT starts from a learned potential's guess (PET-MAD or PET-OMat) where that lies near the starting structure, and from the starting structure too where the guess goes far. A few collinear magnetic orders are tried wherever a moment survives, and the relaxation keeps the starting symmetry unless such an order lowers it. All this is at 0 K, for perfectly ordered crystals, without zero-point energy, spin–orbit coupling, a Hubbard U or long-range dispersion forces. Here r²SCAN relaxes each crystal first and searches its magnetic orders. PBE0 then relaxes it again on a coarser k-mesh, and its energy is corrected to the usual mesh by the change that r²SCAN shows between the two. In HSE06, where we tested it, that leaves an error of about 2 meV per atom in an insulator, and up to 20 in a metal. Where both functionals give a crystal no moments and a gap of over 0.15 eV, and r²SCAN shows that the coarser mesh displaces its structure, that is corrected in the same way."}, "notes": ["PBE0 began from r²SCAN's result, and ran on a coarser k-mesh. Its energy is corrected to the usual mesh by the change that r²SCAN shows between the two, which in a metal leaves it uncertain by 5 to 20 meV per atom."], "structure": {"cell": {"a": 8.064, "c": 5.575}, "sites": [["Zr", "4d", "1/3", "2/3", 0], ["Zr", "6g", 0.2542, 0, 0.25], ["Ge", "6g", 0.6118, 0, 0.25]], "relaxed_in": "PBE0", "starting_structure": "a calculated one from the Materials Project", "before_relaxation": {"space_group": "P6_3/mcm", "cell": {"a": 8.077, "c": 5.62}, "sites": [["Zr", "4d", "1/3", "2/3", 0], ["Zr", "6g", 0.2541, 0, 0.25], ["Ge", "6g", 0.6119, 0, 0.25]]}}, "values": {"volume_Å3_per_atom": 19.63, "density_g_per_cm3": 7.13, "formation_energy_eV_per_atom": -0.924, "band_gap_eV": 0.0, "magnetic_order": "none"}, "notes_on_the_results": {"notes": ["Relaxed Zr₅Ge₃: space group P6_3/mcm, 16 atoms in the primitive cell, 19.63 Å³ per atom, 7.13 g/cm³", "Neighbours: Zr1 has 8 Zr (2 at 2.79 and 6 at 3.36 Å) and 6 Ge at 2.86 Å. Zr2 has 5 Ge (2 at 2.75, 1 at 2.88 and 2 at 2.99 Å) and 10 Zr (4 at 3.36, 4 at 3.46 and 2 at 3.55 Å). Ge has 9 Zr at 2.75 to 2.99 Å. The shortest Ge–Ge distance is 3.32 Å.", "Formation energy: −0.924 eV per atom, from hcp Zr (space group P6_3/mmc) and Ge (space group Fd-3m).", "Magnetism: no moments. No lower state with moments came from a search in r²SCAN.", "r²SCAN had relaxed the crystal to 19.86 Å³ per atom.", "Band gap (PBE0): none, so it is a metal."]}, "run_times": {"this_calculation": ["r²SCAN single point, 7 runs (16 atoms): from 6 s (45 k-points) to 68 s (324 k-points) on 4 vCPUs, summing to 2.8 min.", "r²SCAN relaxation, 2 runs (16 atoms): 28 s (175 k-points, 5 steps) and 57 s (324 k-points, 3 steps) on 4 vCPUs (Intel Xeon).", "PBE0 relaxation (16 atoms, 45 k-points, 5 steps): 5.6 min on 16 vCPUs (AMD EPYC).", "Together these used 1.8 vCPU-hours."]}}